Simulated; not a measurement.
{"formula": "SrIr2Ge2", "space_group": "I4/mmm", "property": "optical response and colour of a metal", "method": {"name": "r²SCAN", "program": "dft", "known_error": "In our tests on 21 metals, its reflectance near 633 nm missed the measured one by 4 percentage points in the median, but by 19 to 28 in copper, TiN and AuAl₂, and in an earlier test by 38 in VN."}, "notes": ["The spectrum is that of independent particles, without local fields or spin–orbit coupling. The free electrons' damping isn't calculated, but taken as 0.1 eV. The transitions between bands are smeared by 0.1 eV, and their lifetimes, which would smooth peaks and dips, are left out.", "A reflectance is a flat surface's at normal incidence, and the colour is that of its mirror reflection in daylight. They and ε are means over polarisations. The film is free-standing and has that mean ε, and the sunlight is AM1.5G. The sphere is far smaller than the wavelength, and a value for a range is a mean over photon energy. The dip is the lowest clear local minimum from 390 to 750 nm, and its place is only rough.", "The lowest plasmon is taken as the first energy at which ε₁ rises through zero with an ε₂ under 2, or under 5 if that zero is sharp. The strongest peak of energy loss can lie far higher. Over 8 eV ε₁ often grazes zero, so the plasmon can be many eV wide, and another zero could have counted. Its energy hasn't been tested against measurement."], "structure": {"cell": {"a": 4.199, "c": 10.795}, "sites": [["Sr", "2a", 0, 0, 0], ["Ir", "4d", 0, 0.5, 0.25], ["Ge", "4e", 0, 0, 0.3687]], "relaxed_in": "r²SCAN", "starting_structure": "a calculated one from the Materials Project"}, "values": {"unscreened_plasma_energy_of_free_electrons_eV": 4.02, "least_unscreened_plasma_energy_over_polarisations_eV": 3.43, "polarisation_of_plasmon_and_onset": "along c", "lowest_plasmon_eV": 15.16, "interband_onset_eV": null, "reflectance_percent": {"450 nm": 41, "550 nm": 40, "633 nm": 44, "650 nm": 46}, "permittivity_at_633_nm": {"ε1": 2.8, "ε2": 15}, "dip_in_reflectance": {"wavelength_nm": 490, "reflectance_percent": 36}, "interband_ε2": {"0.5 eV": 12, "0.75 eV": 11, "1 eV": 14, "1.25 eV": 17, "1.5 eV": 16, "2 eV": 13, "3 eV": 12, "5 eV": 7.4}, "colour_CIELAB": {"L*": 69, "a*": 3, "b*": 1, "C*": 3}, "sunlight_absorbed_by_an_opaque_piece_percent": 52, "daylight_through_a_10_nm_film_percent": 34, "width_of_hyperbolic_range_eV": 0.21, "absorption_of_a_small_sphere_in_water_um2_per_um3": {"400 to 700 nm": 15, "700 to 1350 nm": 6.7}, "mean_interband_ε2_from_800_to_2500_nm": 14}, "ground_state": {"method": "r²SCAN", "program": "dft", "energy_above_hull_meV_per_atom": 0, "magnetic_order": "none"}, "notes_on_the_results": {"notes": ["The free electrons' plasma energy is 4.02 eV (3.4 across c and 5.0 along c). The plasmon is given for light polarised along c, where the crystal conducts best. That polarisation's ε₁ first rises through zero at 1.95 eV, but with an ε₂ of 5.2 that is too damped to count as a plasmon. The lowest zero that is sharp, or has little loss, is the plasmon at 15.16 eV.", "Up to 8 eV, the mean ε₂ of the transitions between bands has local peaks of 17 at 1.3 eV and 13 at 3.2 eV. For light polarised along c, the ε₂ of the transitions between bands is already over 1 at 0.3 eV, the lowest energy that is looked at, so no onset is given. A clear window, in which it stays under 1 just above the plasmon, is looked for only where the plasmon lies under 5 eV.", "At 633 nm, by axis, ε is 4.2 + 19i across c and 0.19 + 5.2i along c. Depending on the polarisation, it reflects 50% across c and 31% along c, a contrast of 19 points.", "Between 0.5 and 5 eV, a small sphere of it in water absorbs with its most prominent peak at 1.86 eV, where its cross-section for each volume is 16 μm² per μm³ and ε is −1.8 + 5.4i for the polarisation that absorbs most. By 5 eV that cross-section has risen further, to 54. The sphere's plasmon needs ε₁ near −3.5 and a small ε₂.", "From 0.82 eV to 1.03 eV the crystal is hyperbolic: ε₁ is negative for one polarisation and positive for another, and in both larger in size than ε₂. The loss matters least at 0.92 eV, where ε is 15 + 13i across c and −21 + 17i along c. Its lower end is set by the positive ε₁, where ε is 10 + 11i across c. Its upper end is set by the negative ε₁, where ε is −15 + 15i along c."]}, "run_times": {"this_property": ["r²SCAN single point with independent-particle optics (5 atoms, 800 k-points, 44 empty bands): 5.0 min on 4 vCPUs (AMD EPYC)."]}}